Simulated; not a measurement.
{"formula": "CaRu2As2", "space_group": "I4/mmm", "property": "vacancy", "of": {"defect": "Ru vacancy", "charge": 0}, "method": {"name": "r²SCAN supercell, relaxed in a fixed cell", "program": "dft", "known_error": "In 25 pure metals the vacancy's energy was 0.3 eV from the measured one on average and up to 1.1 eV off; no alloy or metallic compound was checked, and of magnetic compounds only two oxides, whose O vacancies were 0.3 and 0.9 eV too high."}, "notes": ["It is in a supercell of 50 atoms that repeats every 9.3 Å.", "In the compound the chemical potential of Ru is at most its element's, and wherever it is lower, the vacancy costs less by as much."], "structure": {"cell": {"a": 4.179, "c": 10.365}, "sites": [["Ca", "2a", 0, 0, 0], ["Ru", "4d", 0, 0.5, 0.25], ["As", "4e", 0, 0, 0.3664]], "relaxed_in": "r²SCAN", "starting_structure": "a calculated one from the Materials Project"}, "values": {"formation_energy_with_its_atom_put_in_its_element_eV": 0.75, "the_same_with_no_atom_moved_eV": 1.09, "element_as": "hcp Ru (space group P6_3/mmc)", "change_of_net_moment_muB": 0.0}, "ground_state": {"method": "r²SCAN", "program": "dft", "energy_above_hull_meV_per_atom": 0, "magnetic_order": "none"}, "notes_on_the_results": {"notes": ["Relaxing moves the nearest atoms: 4 As by 0.15 Å inwards.", "A learned potential (PET-OMat) gave DFT its first guess, and found no other low minimum by pushing the atoms around this vacancy."]}, "run_times": {"this_property": ["The learned potential PET-OMat, relaxations of a supercell with a vacancy (49 atoms, 1 defect position): 26 s on 16 vCPUs (Intel Xeon).", "r²SCAN relaxation in a fixed cell, 2 runs (18 k-points, 4 steps): 51 s (49 atoms) and 53 s (50 atoms) on 16 vCPUs.", "r²SCAN single point, 4 runs (49 atoms): from 39 s (18 k-points) to 4.2 min (180 k-points) on 16 vCPUs (AMD EPYC), summing to 7.1 min.", "r²SCAN single point, 2 runs (5 atoms): 10 s (180 k-points) and 47 s (1,800 k-points) on 4 vCPUs (AMD EPYC).", "Together these used 2.5 vCPU-hours.", "Its runs, timed or not, include those on the perfect crystal, but not any shared ones behind its element's energy."]}}